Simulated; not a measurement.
{"formula": "TiPtSi", "space_group": "F-43m", "property": "Pockels effect", "method": {"name": "r²SCAN perturbation theory for χ⁽²⁾, the Raman tensors, the Born charges and the vibrations at Γ, in a clamped cell at 0 K and at low optical frequency", "program": "The DFT code, with our own scripts for combining those by Veithen, Gonze and Ghosez's formula", "known_error": "In our tests on three crystals whose gaps in r²SCAN are under 1.5 eV, CdSe's r was 0.9 times the measured one, GaAs's 1.4 times, and CuCl's had the wrong sign."}, "notes": ["r is in Voigt's notation, with x, y and z along a, b and c. Symmetry gives the entries that aren't listed, and all change sign in the inverted crystal.", "Each largest value is over all polarisations of the light and directions of the field. The field's sense, which isn't given, is the one that makes r positive, and its parts' signs follow that.", "A field E changes the refractive index n by −n³rE/2.", "A direction in square brackets is a lattice vector's.", "The values leave out spin–orbit coupling.", "The remaining notes are on the crystal's structure and ground state.", "In an intermetallic compound, boride, carbide or silicide of a transition metal, the gap in r²SCAN can be too wide as well as too narrow.", "With spin–orbit coupling a gap in r²SCAN is usually too narrow, so it needn't be nearer the real one than the gap without."], "caution": "The crystal's structure or ground state is in some doubt; see the notes after the results.", "structure": {"cell": {"a": 5.868}, "sites": [["Ti", "4a", 0, 0, 0], ["Pt", "4c", 0.25, 0.25, 0.25], ["Si", "4b", 0.5, 0.5, 0.5]], "relaxed_in": "r²SCAN", "starting_structure": "a calculated one from the Alexandria database"}, "values": {"largest_r_pm_per_V": 1.05, "largest_n3r_pm_per_V": 69.0, "largest_n3r_over_the_permittivity_along_the_field_pm_per_V": 3.2, "of_the_largest_r": {"light_polarised": "along [111]", "field": "along [111]", "electrons_part_pm_per_V": 0.49, "ions_part_pm_per_V": 0.56, "clamped_permittivity_along_the_field": 21.5, "vibrations_that_give_most": [{"frequency_cm-1": 256, "part_pm_per_V": 0.58, "kinetic_energy": "51% on Ti, 28% on Pt and 21% on Si"}]}, "r_pm_per_V": {"r41": -0.91}, "electrons_parts_pm_per_V": {"r41": -0.43}, "ions_parts_pm_per_V": {"r41": -0.48}, "refractive_index": 4.033}, "ground_state": {"method": "r²SCAN", "program": "dft", "energy_above_hull_meV_per_atom": 12, "magnetic_order": "none"}, "notes_on_the_results": {"notes": ["The electrons' response keeps r²SCAN's own gap, which is about 1.1 eV on its k-mesh, though a mesh can miss the band edges. The cell is clamped, as above its acoustic resonances, so the part that a piezoelectric strain adds is left out.", "The product n³r is largest for about the same light and field as r.", "The ratio of n³r to the clamped permittivity along the field is largest for about the same light and field as r.", "The remaining notes are on the crystal's structure and ground state.", "The crystal lies 12 meV per atom above another structure of this formula, one from the Materials Project in space group Pnma."]}, "run_times": {"this_property": ["r²SCAN DFPT Raman tensors and χ⁽²⁾ with their ground state (3 atoms, 6×6×6 k-mesh, 8×8×8 k-mesh for the density and further k-points of its own for the field's response): 19 s on 16 vCPUs (Intel Xeon).", "r²SCAN DFPT Γ-point phonons, permittivity and Born charges with their ground state (3 atoms, 7×7×7 k-mesh, further k-points of its own for the field's response): 24 s on 4 vCPUs (Intel Xeon).", "Together these used 6.7 vCPU-minutes."]}}